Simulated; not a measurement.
{"formula": "Tl6SeO12", "space_group": "R-3", "property": "electric field gradients and quadrupole couplings", "method": {"name": "r²SCAN", "program": "dft", "known_error": "In our tests on 74 crystals, 83 quadrupole couplings of various elements lay typically 10% from the measured ones, and within 25% four times in five, though small ones can be far off."}, "notes": ["The gradients are for atoms at rest. Vzz is the tensor's principal value of largest size. A coupling is the size of eQVzz/h, for the isotope's tabulated quadrupole moment Q (Stone, IAEA, INDC(NDS)-0833, 2021). A site's number counts its element's sites in the structure's order.", "Spin–orbit coupling is left out, which can move the gradients at and beside Tl. In our tests it moved some heavy elements' by next to nothing, and Bi's in Bi₂Se₃ by over half.", "We haven't compared a gradient at Tl with measurement, so the known error doesn't cover it.", "The remaining notes are on the crystal's structure and ground state.", "The ground state's two gaps alone don't show whether spin–orbit coupling has inverted the bands."], "caution": "Some of these results are doubtful; see the notes after them.", "structure": {"cell": {"a": 9.577, "c": 9.526}, "sites": [["Tl", "18f", 0.0492, 0.262, 0.6532], ["Se", "3a", 0, 0, 0], ["O", "18f", 0.0243, 0.2268, 0.4012], ["O", "18f", 0.0446, 0.1763, 0.893]], "relaxed_in": "r²SCAN", "starting_structure": "a calculated one from the Alexandria database"}, "values": {"sites": {"Tl": {"Vzz_1e21_V_per_m2": -36.2, "asymmetry": 0.07}, "Se": {"Vzz_1e21_V_per_m2": 0.13, "asymmetry": 0.0}, "O1": {"Vzz_1e21_V_per_m2": -6.37, "asymmetry": 0.77, "Vzz_axis": "at 89° to its shortest bond (to Tl)", "isotope": "17O", "quadrupole_coupling_size_MHz": 3.95, "highest_NQR_line_MHz": 1.08}, "O2": {"Vzz_1e21_V_per_m2": 14.6, "asymmetry": 0.1, "Vzz_axis": "towards a neighbouring Se", "isotope": "17O", "quadrupole_coupling_size_MHz": 9.03, "highest_NQR_line_MHz": 2.7}}}, "ground_state": {"method": "r²SCAN", "program": "dft", "energy_above_hull_meV_per_atom": 13, "magnetic_order": "none"}, "notes_on_the_results": {"notes": ["By Löwdin's projections, O1's p orbital along the axis of Vzz holds 1.73 electrons, and the two across it 1.58 each on average; O2's p orbital along the axis of Vzz holds 1.39 electrons, and the two across it 1.76 each on average. These counts move charge from anions to cations, so they compare only between sites with like neighbours, and to about 0.03 electron. In our tests such counts followed large changes of a gradient, but not always those of about 10%.", "At Tl and Se, a coarser mesh of k-points may change the gradient by up to a quarter, or by 0.04 × 10²¹ V/m² where it is small.", "The remaining notes are on the crystal's structure and ground state.", "The ground state's bands, in r²SCAN, touch or overlap only slightly, and that functional can close a real gap."]}, "run_times": {"this_property": ["r²SCAN single point with electric field gradients, 2 runs (19 atoms): 17 s (432 k-points) and 27 s (896 k-points) on 16 vCPUs (Intel Xeon).", "r²SCAN single point (19 atoms, 432 k-points): 21 s on 16 vCPUs (Intel Xeon).", "Together these used 17 vCPU-minutes."]}}